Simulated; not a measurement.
{"formula": "La6GeAs5", "space_group": "C2/m", "property": "relaxed structure and formation energy", "method": {"name": "r²SCAN+rVV10", "program": "dft"}, "notes": ["A learned potential took the relaxation's first steps, and DFT finished it. No distortion of lower symmetry was looked for, except any that an order of spins or orbitals brings, so the crystal may be unstable against one.", "The hull is built from a list of measured and predicted phases of these elements, in the same method. Most of those were relaxed by a learned potential and then loosely by DFT, which in a few left the potential's cell as it was.", "The states at the Fermi level are averaged over about 0.1 eV.", "A label such as La1 counts that element's sites, in the structure's order.", "Our list of phases has no other structure of this formula, so none was compared."], "values": {"formation_energy_eV_per_atom": -1.63, "energy_above_hull_meV_per_atom": 59, "cohesive_energy_eV_per_atom": 5.36, "band_gap_eV": 0.0, "states_at_fermi_level_per_eV_per_atom": 0.6, "unenhanced_sommerfeld_coefficient_mJ_per_K2_per_mol_of_atoms": 1.41, "density_g_per_cm3": 6.0, "volume_Å3_per_atom": 29.55, "magnetic_order": "none", "dimensions_of_bonding": 3, "is_polar": false, "nearest_neighbours_Å": {"La–As": 3.07, "La–Ge": 3.11}, "neighbours": {"La1": "5 As (1 at 3.07, 2 at 3.09 and 2 at 3.10 Å) and 1 Ge at 3.12 Å", "La2": "5 As at 3.07 to 3.10 Å and 1 Ge at 3.11 Å", "Ge": "6 La (4 at 3.11 and 2 at 3.12 Å) [octahedron]", "As1": "6 La (2 at 3.07 and 4 at 3.10 Å)", "As2": "6 La (2 at 3.08 and 4 at 3.09 Å)", "As3": "6 La (2 at 3.07 and 4 at 3.10 Å)"}, "lowest_mixture_of_other_formulas": [{"formula": "LaAs", "space_group": "Fm-3m", "share_of_atoms": 0.833, "formation_energy_eV_per_atom": -1.834, "structure_is_from": "the Materials Project"}, {"formula": "LaGe", "space_group": "Cmcm", "share_of_atoms": 0.167, "formation_energy_eV_per_atom": -0.961, "structure_is_from": "the Materials Project"}], "energy_above_that_mixture_meV_per_atom": 59}, "structure": {"cell": {"a": 7.577, "b": 13.141, "c": 7.56, "beta": 109.57}, "sites": [["La", "4i", 0.2525, 0, 0.7483], ["La", "8j", 0.2484, 0.3317, 0.7498], ["Ge", "2a", 0, 0, 0], ["As", "2d", 0, 0.5, 0.5], ["As", "4g", 0, 0.3338, 0], ["As", "4h", 0, 0.1672, 0.5]], "relaxed_in": "r²SCAN+rVV10", "before_relaxation": {"source": "a calculated one from the Alexandria database", "space_group": "C2/m", "cell": {"a": 7.602, "b": 13.163, "c": 7.576, "beta": 109.55}, "sites": [["La", "4i", 0.2532, 0, 0.748], ["La", "8j", 0.248, 0.3314, 0.7497], ["Ge", "2a", 0, 0, 0], ["As", "2d", 0, 0.5, 0.5], ["As", "4g", 0, 0.3337, 0], ["As", "4h", 0, 0.167, 0.5]]}}, "notes_on_the_results": {"notes": ["Through its 5 As, each La shares edges with 8 La, and corners with 9 La (La–As–La 90 to 180°). That count leaves out Ge.", "The formation energy is relative to double hcp La, diamond Ge and grey As.", "No lower state came from starting with parallel or opposed spins."], "on_the_method": {"known_error": "On compounds with a large volume per atom in our tests, it missed measured formation enthalpies by 0.06 eV per atom and volumes by 1.7% on average. Its competing phases and elements may have used any of our builds. Put on one zero, their energies agreed within 0.13 meV per atom in nine of ten, but about one magnetic run in fifty ended in another state."}}, "run_times": {"relaxation_and_ground_state": ["The learned potential PET-MAD, first guess at the structure, which DFT may not use (12 atoms): 13 s on 4 vCPUs (AMD EPYC).", "r²SCAN+rVV10 single point (12 atoms, 3×3×3 k-mesh, spin-polarised): 42 s on 4 vCPUs (Intel Xeon).", "r²SCAN+rVV10 single point, 11 runs: from 8 s (12 atoms, 96 k-points, light settings) to 36 s (24 atoms, 64 k-points, spin-polarised, light settings) on 16 vCPUs (AMD EPYC), summing to 2.9 min.", "r²SCAN+rVV10 relaxation (12 atoms, 5×5×5 k-mesh, 4 steps): 23 s on 16 vCPUs (AMD EPYC).", "r²SCAN+rVV10 single point with band energies (12 atoms, 135 k-points, bands at 189 k-points): 26 s on 16 vCPUs (AMD EPYC).", "Together these used 63 vCPU-minutes."]}}